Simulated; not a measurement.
{"formula": "Y2RuZn4", "space_group": "P4/nmm", "property": "surface energy and work function", "of": {"face": "(1 1 0)", "terminations": ["YZn2, with Zn at 1.82 Å beneath it as cut", "Zn, with YRu at 0.62 Å beneath it as cut"]}, "method": {"name": "r²SCAN on a slab", "program": "dft", "known_error": "In our r²SCAN tests, work functions were 0.2 eV too low on average and up to 0.7 (37 faces of 16 crystals), and five elements' mean surface energies within 21% of measurement; compounds' are untested."}, "notes": ["The surface stress is rough: in our test on one face of a metal, it went from 0.8 to 1.9 N/m with the mesh and the thickness.", "The cut breaks 19.4 Y–Zn (2.96 to 3.32 Å), 7.7 Ru–Zn (2.74 Å), 7.7 Y–Y (3.66 Å) and 7.7 Zn–Zn (2.57 Å) bonds per nm², for the two new faces together.", "The slab's two sides differ, so its energy and stress are their means, and any pair of numbers is in the order of the terminations.", "The slab is bare and stoichiometric. A learned potential (PET-OMat) chose its cut and starting positions, from which r²SCAN relaxed it, with its middle held. A reconstruction may have been missed, and no other thickness was tried."], "values": {"mean_surface_energy_J_per_m2": 1.4, "work_function_eV": [4.16, 3.71], "mean_tensile_surface_stress_averaged_over_directions_N_per_m": 2.1, "outer_atoms_move_out_from_slab_middle_A": [{"Y": -0.02, "Zn": 0.06}, {"Zn": -0.07}]}, "structure": {"origin_choice": 2, "cell": {"a": 6.907, "c": 5.285}, "sites": [["Y", "2a", 0.75, 0.25, 0], ["Y", "2c", 0.25, 0.25, 0.2298], ["Ru", "2b", 0.75, 0.25, 0.5], ["Zn", "8j", 0.0636, 0.0636, 0.7051]], "relaxed_in": "r²SCAN", "starting_structure": "a calculated one, made by putting other elements into a structure from the Materials Project or the Crystallography Open Database and relaxing it with the learned potential PET-OMat", "slab": {"atoms": 42, "thickness_A": 14.7, "surface_cell": {"a": 5.28, "b": 9.77, "gamma": 90.0}}}, "ground_state": {"method": "r²SCAN", "program": "dft", "energy_above_hull_meV_per_atom": 0, "magnetic_order": "none"}, "notes_on_the_results": {"notes": ["Another cut of this face gives 1.51 J/m²."]}, "run_times": {"this_property": ["The learned potential PET-OMat, first guess at the structure, which DFT may not use (14 atoms): 12 s on 4 vCPUs (AMD EPYC).", "The learned potential PET-OMat, screening and relaxations of candidate slabs, 3 runs (at most 112 atoms): from 56 s (1 face) to 4.8 min (14 faces) on 16 vCPUs, summing to 7.1 min.", "r²SCAN relaxation in a fixed cell, 5 runs (cell with vacuum): from 30 s (28 atoms, 42 k-points, 6 steps) to 3.0 min (42 atoms, 28 k-points, 6 steps) on 16 vCPUs, summing to 6.6 min.", "r²SCAN single point, 9 runs: from 16 s (14 atoms, 832 k-points) to 3.3 min (42 atoms, 66 k-points, cell with vacuum) on 16 vCPUs, summing to 9.8 min.", "Together these used 6.3 vCPU-hours.", "These runs were for 5 cuts of its faces together."]}}